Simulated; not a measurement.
{"formula": "Fe3SnGe", "space_group": "R-3m", "property": "optical response and colour of a metal", "method": {"name": "r²SCAN", "program": "dft", "known_error": "In our tests on 21 metals, its reflectance near 633 nm missed the measured one by 4 percentage points in the median, but by 19 to 28 in copper, TiN and AuAl₂, and in an earlier test by 38 in VN."}, "notes": ["The spectrum is that of independent particles, without local fields or spin–orbit coupling. The free electrons' damping isn't calculated, but taken as 0.1 eV. The transitions between bands are smeared by 0.1 eV, and their lifetimes, which would smooth peaks and dips, are left out.", "A reflectance is a flat surface's at normal incidence, and the colour is that of its mirror reflection in daylight. They and ε are means over polarisations. The film is free-standing and has that mean ε, and the sunlight is AM1.5G. The sphere is far smaller than the wavelength, and a value for a range is a mean over photon energy.", "These are the figures of the magnetic order that is given, and can change much with that order. The plasma energy and colour can be far off if the moments are false.", "The lowest plasmon is taken as the first energy at which ε₁ rises through zero with an ε₂ under 2, or under 5 if that zero is sharp. The strongest peak of energy loss can lie far higher. Over 8 eV ε₁ often grazes zero, so the plasmon can be many eV wide, and another zero could have counted. Its energy hasn't been tested against measurement.", "The remaining notes are on the crystal's structure and ground state.", "r²SCAN puts the magnetic metals Cr, Fe and Co too low in energy beside many of their compounds, so one that has been made can seem unstable, most of all where that element is among its competing phases. r²SCAN puts grey tin, the reference for Sn, about 0.1 eV per atom too far below white tin, the metal (against the real difference in Mehl et al., arXiv:2010.07168). So a metal's formation energy can be about 0.1 eV too high for each Sn atom, as our fit to measured intermetallics also finds, with a wide scatter. That changes its energy above the hull only where elemental Sn is a competing phase.", "r²SCAN can give a metal moments that are too large, or that the real one lacks, and can choose the wrong order."], "values": {"unscreened_plasma_energy_of_free_electrons_eV": 3.5, "least_unscreened_plasma_energy_over_polarisations_eV": 3.24, "polarisation_of_plasmon_and_onset": "across c", "lowest_plasmon_eV": 17.51, "interband_onset_eV": null, "reflectance_percent": {"450 nm": 49, "550 nm": 57, "633 nm": 58, "650 nm": 58}, "permittivity_at_633_nm": {"ε1": -3.6, "ε2": 21}, "interband_ε2": {"0.5 eV": 41, "0.75 eV": 46, "1 eV": 47, "1.25 eV": 34, "1.5 eV": 30, "2 eV": 20, "3 eV": 11, "5 eV": 10}, "plasmonic_quality_−ε1/ε2_at_633_nm": 0.17, "colour_CIELAB": {"L*": 80, "a*": -3, "b*": 7, "C*": 8}, "sunlight_absorbed_by_an_opaque_piece_percent": 41, "daylight_through_a_10_nm_film_percent": 24, "width_of_hyperbolic_range_eV": 0.0, "absorption_of_a_small_sphere_in_water_um2_per_um3": {"400 to 700 nm": 18, "700 to 1350 nm": 4.6}, "mean_interband_ε2_from_800_to_2500_nm": 39}, "structure": {"cell": {"a": 5.101, "c": 20.355}, "sites": [["Fe", "18h", 0.1634, 0.8366, 0.4462], ["Sn", "6c", 0, 0, 0.3317], ["Ge", "6c", 0, 0, 0.116]], "relaxed_in": "r²SCAN", "starting_structure": "a calculated one, made by putting other elements into a structure from the Materials Project or the Crystallography Open Database and relaxing it with the learned potential PET-OMat"}, "ground_state": {"method": "r²SCAN", "program": "dft", "energy_above_hull_meV_per_atom": 66, "magnetic_order": "ferromagnetic"}, "notes_on_the_results": {"notes": ["The free electrons' plasma energy is 3.50 eV (3.6 across c and 3.2 along c). The plasmon is given for light polarised across c, where the crystal conducts best. That polarisation's ε₁ first rises through zero at 0.68 eV, but with an ε₂ of 45 that is too damped to count as a plasmon. The lowest zero that is sharp, or has little loss, is the plasmon at 17.51 eV.", "Up to 8 eV, the mean ε₂ of the transitions between bands has local peaks of 49 at 0.9 eV and 11 at 5.3 eV. For light polarised across c, the ε₂ of the transitions between bands is already over 1 at 0.3 eV, the lowest energy that is looked at, so no onset is given. A clear window, in which it stays under 1 just above the plasmon, is looked for only where the plasmon lies under 5 eV.", "At 633 nm, by axis, ε is 0.47 + 20i across c and −12 + 22i along c. Depending on the polarisation, it reflects 53% across c and 67% along c, a contrast of 14 points.", "The absorption of a small sphere of it in water has no strong, clear peak between 0.5 and 5 eV, but rises to 42 μm² per μm³ by 5 eV. The sphere's plasmon needs ε₁ near −3.5 and a small ε₂.", "From 2.78 eV to 3.75 eV, ε₁ is negative for one polarisation and positive for another, and that is the widest of several such stretches. But to count as hyperbolic it has to be larger in size than ε₂ in both, and no such range is 0.05 eV wide. Within that stretch it comes nearest at 3.16 eV, where ε is 1.1 + 12i across c and −2.0 + 8.8i along c."]}, "run_times": {"this_property": ["r²SCAN single point with independent-particle optics (10 atoms, 784 k-points, 77 empty bands, spin-polarised): 14 min on 16 vCPUs (AMD EPYC)."]}}